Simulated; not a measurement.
{"formula": "CaAl2Sn2", "space_group": "P-3m1", "property": "relaxed structure and formation energy", "method": {"name": "r²SCAN", "program": "dft", "known_error": "On alloys and other crystals with few anions or none in our tests, it missed measured formation enthalpies by 0.05 eV per atom and volumes by 1.5% on average. Its competing phases and elements may have used any of our builds. Put on one zero, their energies agreed within 0.13 meV per atom in nine of ten, but about one magnetic run in fifty ended in another state."}, "notes": ["A learned potential took the relaxation's first steps, and DFT finished it. No distortion of lower symmetry was looked for, except any that an order of spins or orbitals brings, so the crystal may be unstable against one.", "The values with spin–orbit coupling rest on a further run, with no atom moved. All the others leave it out.", "The hull is built from a list of measured and predicted phases of these elements, in the same method. Most of those were relaxed by a learned potential and then loosely by DFT, which in a few left the potential's cell as it was.", "The states at the Fermi level are averaged over about 0.1 eV.", "The formation energy is relative to fcc Ca, fcc Al and grey Sn.", "Our list of phases has no other structure of this formula, so none was compared.", "The relaxed crystal is itself among the listed phases, one from the Materials Project.", "r²SCAN puts grey tin, the reference for Sn, about 0.1 eV per atom too far below white tin, the metal (against the real difference in Mehl et al., arXiv:2010.07168). So a metal's formation energy can be about 0.1 eV too high for each Sn atom, as our fit to measured intermetallics also finds, with a wide scatter. That changes its energy above the hull only where elemental Sn is a competing phase."], "values": {"formation_energy_eV_per_atom": -0.28, "energy_above_hull_meV_per_atom": 49, "cohesive_energy_eV_per_atom": 3.44, "band_gap_eV": 0.0, "states_at_fermi_level_per_eV_per_atom": 0.14, "unenhanced_sommerfeld_coefficient_mJ_per_K2_per_mol_of_atoms": 0.33, "density_g_per_cm3": 4.19, "volume_Å3_per_atom": 26.29, "magnetic_order": "none", "formation_energy_with_spin_orbit_eV_per_atom": -0.282, "band_gap_with_spin_orbit_eV": 0.0, "states_at_fermi_level_with_spin_orbit_per_eV_per_atom": 0.15, "dimensions_of_bonding": 3, "is_polar": false, "nearest_neighbours_Å": {"Al–Sn": 2.74, "Ca–Sn": 3.22}, "neighbours": {"Ca": "6 Sn at 3.22 Å [octahedron]", "Al": "4 Sn (3 at 2.74 and 1 at 2.82 Å) and 3 Al at 3.22 Å", "Sn": "4 Al (3 at 2.74 and 1 at 2.82 Å) and 3 Ca at 3.22 Å"}, "shortest_distances_of_other_pairs_Å": {"Ca–Al": 3.83}, "lowest_mixture_of_other_formulas": [{"formula": "CaSn2", "space_group": "R-3m", "share_of_atoms": 0.6, "formation_energy_eV_per_atom": -0.548, "structure_is_by_analogy": true}, {"formula": "Al", "share_of_atoms": 0.4}], "energy_above_that_mixture_meV_per_atom": 49}, "structure": {"cell": {"a": 4.477, "c": 7.574}, "sites": [["Ca", "1a", 0, 0, 0], ["Al", "2d", "1/3", "2/3", 0.3729], ["Sn", "2d", "1/3", "2/3", 0.7453]], "relaxed_in": "r²SCAN", "before_relaxation": {"source": "a calculated one from the Alexandria database", "space_group": "P-3m1", "cell": {"a": 4.52, "c": 7.524}, "sites": [["Ca", "1a", 0, 0, 0], ["Al", "2d", "1/3", "2/3", 0.3706], ["Sn", "2d", "1/3", "2/3", 0.7477]]}}, "notes_on_the_results": {"notes": ["No moments survive from a start with parallel spins.", "It has no gap, as the valence and conduction bands overlap, by at least 0.58 eV.", "With spin–orbit coupling it has no gap, as the valence and conduction bands overlap by at least 0.75 eV. Without it there is none, as they overlap by at least 0.58 eV. The two overlaps come from different k-points, so a change in them needn't all be the coupling's."]}, "run_times": {"relaxation_and_ground_state": ["The learned potential PET-MAD, first guess at the structure, which DFT may not use (5 atoms): 11 s on 4 vCPUs (Intel Xeon).", "r²SCAN single point, 4 runs (5 atoms): from 5 s (75 k-points, spin-polarised) to 10 s (847 k-points) on 4 vCPUs (AMD EPYC), summing to 27 s.", "r²SCAN relaxation (5 atoms, 375 k-points, 4 steps): 14 s on 4 vCPUs (AMD EPYC).", "r²SCAN single point with band energies, 2 runs (5 atoms, 450 k-points): 9 s (bands at 21 k-points) and 12 s (bands at 202 k-points) on 4 vCPUs (AMD EPYC).", "r²SCAN single point with band energies (5 atoms, 450 k-points, bands at 679 k-points): 10 s on 16 vCPUs (AMD EPYC).", "r²SCAN single point with density of states (5 atoms, 196 k-points, 1,568-point k-mesh for the density of states): 10 s on 4 vCPUs (AMD EPYC).", "r²SCAN+SOC single point with density of states (5 atoms, 196 k-points, 1,568-point k-mesh for the density of states): 12 s on 16 vCPUs (AMD EPYC).", "r²SCAN+SOC single point with band energies (5 atoms, 196 k-points, bands at 10 k-points): 13 s on 4 vCPUs (AMD EPYC).", "Together these used 12 vCPU-minutes."]}}